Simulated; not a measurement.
{"formula": "LaAuZn2", "space_group": "F-43m", "property": "Bader charges", "method": {"name": "r²SCAN, with Bader's analysis of the density", "program": "our DFT code", "known_error": "In our tests on over 100 crystals, our DFT code's and VASP's mean charges of an element differed by 0.01 e in the median, and by about 0.3 e at most, in perchlorates, where our DFT code's match a calculation with all the electrons."}, "notes": ["Sites are numbered by element in the order of the structure's list, and are given only where an element's atoms differ by 0.05 e or more.", "A Bader charge is not an oxidation state: in a salt it's usually smaller, and in an alloy it also counts how the atoms share the space.", "Our own script averages the atoms' charges, and gives any maximum of the density on a bond between two like atoms of a non-metal or metalloid to those atoms.", "Electrons between the atoms, as in an electride, count as an atom's unless the density has a maximum there.", "The values leave out spin–orbit coupling."], "values": {"mean_charges_e": {"La": 1.44, "Au": -1.13, "Zn": -0.15}, "charges_of_unlike_sites_e": {"Zn1": 0.01, "Zn2": -0.32}, "mean_basin_volumes_Å3": {"La": 20.7, "Au": 26.2, "Zn": 18.7}}, "structure": {"cell": {"a": 6.958}, "sites": [["La", "4a", 0, 0, 0], ["Au", "4c", 0.25, 0.25, 0.25], ["Zn", "4b", 0.5, 0.5, 0.5], ["Zn", "4d", 0.75, 0.75, 0.75]], "relaxed_in": "r²SCAN", "starting_structure": "a guess, made by putting other elements into a known structure and scaling its cell"}, "ground_state": {"method": "r²SCAN", "program": "our DFT code", "energy_above_hull_meV_per_atom": 168, "magnetic_order": "none"}, "notes_on_the_results": {"notes": ["The remaining notes are on the crystal's structure and ground state.", "Another structure of this formula, one from Alexandria in space group Cmcm, lies 149 meV per atom below the crystal."]}, "run_times": {"this_property": ["Our DFT code, r²SCAN single point with Bader charges (4 atoms, 14×14×14 k-mesh): 17 s on 4 vCPUs (Intel Xeon)."]}}